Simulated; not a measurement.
{"formula": "CuMg(SeO4)2", "space_group": "P2_1/c", "property": "orbital make-up of the electronic states", "method": {"name": "r²SCAN+U (U = 3 eV on Cu), with Löwdin's projections of the states", "program": "our DFT code", "known_error": "In our tests on eleven compounds of Cr to Ni, VASP's U, which acts on other orbitals than our DFT code's, gave the d states 1 to 9 points more of the valence edge, in one made the lowest empty state another band's, and moved the d states' centre up by up to 0.4 eV and the anion's p down by up to 0.6 in the five where those were compared, while another choice of orbitals often changes a share by 10 to 60% of itself."}, "notes": ["Our DFT code projects the states on free atoms' orbitals, made orthogonal by Löwdin's method, and our own script averages over energy, so counts and shares are approximate.", "A shell's centre is the mean energy of the middle 80% of its filled states, over all its element's atoms, and its marks are the means around their 10% and 90% points. Its count includes its share of the bonds, so a formally empty shell has one too.", "What a shell has below the lowest energy that is counted, as in the 2s bands of N, O and F, is left out, so its count can be short.", "Energies are from the valence-band top, and states are counted down to −12 eV. A shell may have gaps between its marks, so its centre is a mean and needn't be a level. Weight in a distant band can pull a mark far out, and the centre too.", "The U lowers the filled states of the shell that it acts on and raises the empty ones, so these figures depend on its size.", "The shares of the highest filled and the lowest empty state are means over any states that are degenerate with them. Those within 0.3 eV can differ, since a flatter band nearby can outweigh that state.", "The rest of the states lies in shells that aren't named, such as most elements' outer s, or in no orbital, as between the atoms. Most metals' empty p shells aren't projected on, so their neighbours' counts and shares take in part of that weight.", "These states are calculated without spin–orbit coupling, which would split Se 4p.", "The remaining notes are on the crystal's structure and ground state.", "In our tests on ten oxides and oxychlorides of divalent Cu, the gap in r²SCAN with a U missed measured ones by 0.4 eV on average, and was from 1.0 too narrow to 0.4 too wide.", "r²SCAN+U can choose the wrong magnetic order, or give one to a crystal that really has none."], "caution": "The crystal's structure or ground state is in some doubt; see the notes after the results.", "values": {"filled_shells": {"Cu 3d": {"electrons_per_atom": 9.2, "centre_eV": -3.01, "lower_mark_eV": -5.1, "upper_mark_eV": -1.1}, "Se 4p": {"electrons_per_atom": 1.4, "centre_eV": -5.56, "lower_mark_eV": -6.5, "upper_mark_eV": -2.9}, "O 2p": {"electrons_per_atom": 5.0, "centre_eV": -2.47, "lower_mark_eV": -6.4, "upper_mark_eV": -0.5}}, "shares_within_0.3_eV_of_the_valence_band_top_percent": {"O 2p": 87, "Cu 3d": 11, "the rest": 2}, "shares_within_0.3_eV_of_the_conduction_band_bottom_percent": {"Cu 3d": 69, "O 2p": 23, "Se 4p": 2, "the rest": 7}, "shares_of_the_highest_filled_state_percent": {"O 2p": 83, "Cu 3d": 15, "the rest": 2}, "shares_of_the_lowest_empty_state_percent": {"Cu 3d": 69, "O 2p": 21, "Se 4p": 2, "the rest": 8}}, "structure": {"cell": {"a": 5.01, "b": 8.857, "c": 8.077, "beta": 122.76}, "sites": [["Cu", "2a", 0, 0, 0], ["Mg", "2d", 0.5, 0, 0.5], ["Se", "4e", 0.1886, 0.1833, 0.7274], ["O", "4e", 0.1497, 0.6346, 0.9667], ["O", "4e", 0.1798, 0.1276, 0.2447], ["O", "4e", 0.2486, 0.1216, 0.937], ["O", "4e", 0.4874, 0.1281, 0.714]], "relaxed_in": "r²SCAN+U (U = 3 eV on Cu)", "starting_structure": "a guess, made by putting other elements into another crystal's structure, and relaxing or resizing it with learned potentials"}, "ground_state": {"method": "r²SCAN+U", "program": "our DFT code", "energy_above_hull_meV_per_atom": 0, "magnetic_order": "antiferromagnetic"}, "notes_on_the_results": {"notes": ["The remaining notes are on the crystal's structure and ground state.", "The electrons with a U may settle in several states, and this is the lowest that a search found in this cell."]}, "run_times": {"this_property": ["Our DFT code, r²SCAN+U single point with density of states (24 atoms, 60 k-points, 616-point k-mesh for the density of states, spin-polarised): 2.9 min on 16 vCPUs (AMD EPYC)."]}}